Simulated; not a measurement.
{"material": "amorphous SiO₂/largely crystalline HfO₂ with an oxide layer of 75% Ta and 25% P", "family": "dipole layers between amorphous silica and largely crystalline hafnia", "design": {"dopant": "Ta", "codopant": "P", "share": 25}, "added_cations_1e14_per_cm2": {"P": 1.81, "Ta": 5.44}, "method": "Learned potentials made this structure. NEP89 quenched the two films, and PET-MAD relaxed them, and then, with every mass set to 25 u, melted the middle of the stack at 5000 K, held it at 3200 K for 4.5 ps, cooled it to 1400 K in 9 ps and then to 100 K, and relaxed it. r²SCAN at 500 eV (PAW, Γ point, dipole correction) then relaxed it for up to 12 steps, towards 0.12 eV/Å. Atoms tagged 0 stayed where the potentials put them, and those tagged 2 moved as one body. The undoped stacks' and crystalline oxides' values were calculated beforehand in the DFT code, with the same PAW files. A threshold shift is the vacuum step of a blank, which is the same stack with a layer of HfO₂, less this stack's. In trials with P alone, no chain of bonds joined the silica to the hafnia in 3 of 16 cells. The shift of such a cell is that of two separate faces with the oxide between them, and not of a bonded gate stack.", "check_against_measurements": "This method missed its check: for six elements, differences between mean shifts were 0.32 V off, where 0.25 was allowed and predicting no change gives 0.44. That supports a large change's direction, and not its size. The other quantities are unchecked.", "limits": "There is no silicon channel, gate metal or fixed charge, and the layer was put at the interface by hand. The potentials have no explicit long-range electrostatics. PET-MAD's energies favour large dipoles more than r²SCAN's do, so it probably exaggerates differences between layers. The slab's free faces can set its gap. The melt's height is fixed by an assumed volume for each oxide, which the added thickness mostly repeats.", "note": "This is one small glass. Its step scatters from glass to glass by 0.6 to 1.2 V, depending on the layer, so only the mean of many is a prediction. A state's shares are as the DFT code divides it among the atoms, and another division would give other shares.", "zero_of_the_shifts": "The blank only adds HfO₂ to HfO₂, which should shift nothing, yet its vacuum step lies 0.26 ± 0.05 V from that of the stack with no layer, for an unknown cause. So the zero of these shifts is unsure by about that much, and those from the blank were mostly more negative than the measured ones. This layer's mean shift is negative from the blank and positive from the stack with no layer, so the calculation doesn't show which way it moves a threshold.", "threshold_shift_of_all_cells_V": {"mean": -0.209, "standard_error": 0.077, "cells": 125, "mean_from_the_stack_with_no_layer": 0.042}, "r2SCAN": {"vacuum_step_hafnia_less_silica_eV": -1.748, "slab_gap_eV": 3.427, "highest_filled_state_shares": {"O": 0.95, "Si": 0.0, "Hf": 0.05, "Ta": 0.0, "P": 0.0}, "lowest_empty_state_shares": {"O": 0.35, "Si": 0.0, "Hf": 0.05, "Ta": 0.59, "P": 0.0}, "threshold_shift_V": 0.657, "largest_force_left_eV_per_angstrom": 0.066, "dopants": {"P": {"effective_coordination_number": 3.98, "oxygen_bond_angstrom": 1.533, "share_of_its_oxygens_on_Si": 0.0, "share_of_its_oxygens_on_Hf": 0.75}, "Ta": {"effective_coordination_number": 4.67, "oxygen_bond_angstrom": 1.902, "share_of_its_oxygens_on_Si": 0.19, "share_of_its_oxygens_on_Hf": 0.58}}, "Si_O_Si_bridges": 42, "oxygens_on_one_Si": 12, "O_O_bonds": 0}, "structure_from_the_learned_potentials": {"cell_angstrom": [10.5, 10.5, 30.0], "elements": "O O O Si O O Si Si O O O O O O Si O O Si Si O O O Si O O Si Si Si Si O O O Si Si O O O O O O O O O Si O Si O O O O O O Si Si Si O Si O Si O Si O O Si O Si Si O O O O O O O Hf Hf O O O Hf O O O Hf O Hf Hf O O O O Hf O Hf O O Hf O Hf O Hf O O Hf O Hf O O O O O O Hf O O O O Hf Hf Hf O O O O O Hf O Hf O O O Hf Hf Hf O O Hf O Hf O O O O O O Ta O O O O Ta O Ta O Ta O O O O O P O Ta P O O Ta O O O O O", "tags": "0101010001001100011110011111000000101000011100110011001110000000111100112121111221111222211111112111122221221222211122112221111212112112212211211111111111111111111111111111", "positions_angstrom": [[1.491, 1.993, 8.813], [2.284, 4.151, 10.364], [9.067, 2.102, 5.307], [5.786, 9.507, 10.653], [9.126, 8.83, 7.465], [2.462, 3.538, 13.121], [10.117, 4.784, 8.189], [3.852, 3.66, 6.476], [1.049, 8.034, 7.531], [5.346, 8.092, 10.085], [8.272, 7.332, 5.464], [5.706, 0.946, 8.034], [7.51, 2.043, 9.805], [0.341, 10.118, 9.037], [5.2, 6.271, 7.091], [8.322, 10.027, 5.269], [3.523, 3.583, 8.036], [0.794, 0.928, 9.851], [2.913, 4.472, 11.831], [0.275, 4.529, 12.524], [9.065, 8.959, 11.87], [2.605, 4.09, 5.564], [10.39, 8.672, 8.467], [1.891, 0.537, 11.007], [9.073, 6.282, 11.62], [8.554, 2.088, 11.052], [4.946, 3.446, 16.385], [9.674, 4.763, 11.401], [1.323, 4.971, 5.938], [8.034, 4.657, 5.661], [4.728, 7.453, 6.085], [4.507, 6.543, 8.538], [7.152, 0.854, 8.785], [3.943, 8.838, 6.38], [2.711, 7.782, 10.176], [4.949, 4.838, 6.386], [10.104, 4.723, 9.794], [9.481, 3.463, 7.485], [6.614, 1.457, 5.588], [8.233, 0.871, 7.566], [0.058, 4.29, 5.199], [7.022, 10.046, 9.75], [5.504, 6.991, 14.44], [3.99, 7.898, 9.198], [1.112, 4.947, 7.566], [1.286, 8.006, 5.919], [10.027, 1.635, 10.551], [3.772, 2.132, 10.159], [4.82, 10.1, 5.954], [6.773, 6.34, 7.352], [8.529, 3.612, 11.562], [10.006, 7.74, 9.703], [9.26, 3.594, 5.868], [5.319, 1.043, 6.444], [2.728, 2.995, 9.291], [7.894, 8.186, 14.149], [3.47, 0.935, 11.201], [9.29, 6.03, 7.549], [9.034, 8.709, 5.84], [0.013, 8.662, 5.191], [8.076, 6.075, 6.468], [2.578, 8.879, 5.53], [1.52, 6.485, 5.441], [8.101, 0.973, 5.943], [6.23, 9.418, 12.227], [2.344, 7.505, 11.719], [9.844, 7.655, 11.298], [2.809, 7.391, 15.682], [3.565, 8.89, 7.96], [4.25, 2.17, 6.048], [4.4, 10.282, 10.583], [4.511, 4.182, 11.971], [6.825, 5.408, 24.103], [10.194, 1.5, 18.731], [4.113, 5.645, 24.203], [9.273, 8.332, 18.291], [7.943, 5.339, 14.85], [3.24, 9.519, 22.08], [7.236, 5.647, 18.901], [4.23, 1.742, 24.242], [8.137, 0.293, 24.245], [7.773, 0.189, 14.76], [6.835, 1.72, 19.031], [0.971, 1.106, 17.16], [5.394, 10.229, 20.252], [6.895, 7.335, 23.416], [1.331, 3.601, 22.634], [5.192, 7.358, 24.636], [10.411, 3.525, 24.222], [1.534, 3.065, 18.046], [8.536, 7.357, 16.712], [7.826, 3.338, 15.052], [1.532, 2.12, 15.542], [0.799, 3.583, 14.369], [8.306, 1.272, 21.814], [3.064, 1.395, 20.682], [9.488, 9.115, 24.038], [2.263, 4.038, 20.879], [3.545, 5.671, 20.432], [9.98, 4.589, 19.026], [9.849, 0.68, 20.4], [7.954, 8.093, 24.809], [8.24, 6.218, 22.272], [9.103, 5.145, 23.796], [5.62, 1.992, 22.809], [3.286, 10.006, 20.161], [2.644, 2.152, 23.161], [4.824, 5.432, 22.388], [8.47, 9.911, 19.639], [2.259, 5.058, 23.64], [2.908, 0.034, 24.402], [8.412, 9.049, 22.328], [6.315, 3.914, 22.655], [5.05, 6.645, 19.41], [2.296, 6.887, 21.223], [6.466, 2.828, 13.834], [10.186, 6.805, 24.282], [4.103, 8.972, 23.872], [1.879, 8.256, 17.324], [4.529, 2.986, 13.52], [4.56, 3.692, 24.717], [5.421, 0.053, 24.363], [7.948, 3.332, 23.701], [4.7, 1.888, 15.769], [9.4, 7.258, 19.915], [8.916, 5.509, 20.477], [4.777, 3.839, 20.241], [9.315, 1.837, 23.579], [2.616, 5.364, 18.646], [0.136, 0.387, 24.19], [0.49, 6.889, 17.768], [6.34, 3.644, 19.023], [6.757, 0.152, 22.737], [3.047, 2.828, 19.371], [8.055, 1.88, 16.509], [2.806, 7.385, 24.098], [1.617, 0.256, 22.669], [3.227, 8.407, 12.755], [1.223, 6.862, 22.891], [5.728, 8.806, 22.469], [0.264, 1.885, 22.007], [10.398, 5.104, 22.077], [0.765, 8.831, 23.005], [0.388, 9.486, 17.942], [3.102, 8.606, 18.748], [4.008, 0.309, 16.523], [2.273, 10.016, 16.233], [2.699, 6.023, 12.191], [4.609, 9.648, 15.058], [9.972, 0.356, 15.911], [6.713, 10.355, 18.95], [1.078, 10.215, 20.705], [0.902, 4.931, 17.856], [6.487, 3.829, 16.793], [7.292, 6.935, 15.396], [7.992, 9.983, 17.185], [7.35, 4.012, 20.872], [3.01, 0.943, 18.135], [5.371, 10.141, 17.562], [0.795, 7.787, 11.989], [8.482, 0.48, 16.11], [4.29, 4.256, 15.201], [3.998, 8.025, 14.434], [6.268, 6.838, 18.516], [6.967, 8.158, 18.833], [3.948, 1.254, 12.695], [7.863, 9.798, 13.022], [8.128, 0.997, 12.19], [5.949, 6.758, 17.021], [4.464, 3.304, 17.924], [9.521, 2.822, 14.311], [0.625, 4.75, 16.013]]}, "structure_after_r2SCAN": {"cell_angstrom": [10.5, 10.5, 30.0], "elements": "O O O Si O O Si Si O O O O O O Si O O Si Si O O O Si O O Si Si Si Si O O O Si Si O O O O O O O O O Si O Si O O O O O O Si Si Si O Si O Si O Si O O Si O Si Si O O O O O O O Hf Hf O O O Hf O O O Hf O Hf Hf O O O O Hf O Hf O O Hf O Hf O Hf O O Hf O Hf O O O O O O Hf O O O O Hf Hf Hf O O O O O Hf O Hf O O O Hf Hf Hf O O Hf O Hf O O O O O O Ta O O O O Ta O Ta O Ta O O O O O P O Ta P O O Ta O O O O O", "tags": "0101010001001100011110011111000000101000011100110011001110000000111100112121111221111222211111112111122221221222211122112221111212112112212211211111111111111111111111111111", "positions_angstrom": [[1.491, 1.993, 8.813], [2.301, 4.217, 10.306], [9.067, 2.102, 5.307], [5.786, 9.514, 10.649], [9.126, 8.83, 7.465], [2.519, 3.591, 13.021], [10.117, 4.784, 8.189], [3.852, 3.66, 6.476], [1.049, 8.034, 7.531], [5.323, 8.1, 10.099], [8.272, 7.332, 5.464], [5.706, 0.946, 8.034], [7.511, 2.068, 9.778], [0.334, 10.119, 9.045], [5.2, 6.271, 7.091], [8.322, 10.027, 5.269], [3.523, 3.583, 8.036], [0.798, 0.93, 9.848], [2.977, 4.533, 11.749], [0.313, 4.628, 12.468], [9.104, 9.015, 11.815], [2.605, 4.09, 5.564], [10.39, 8.672, 8.467], [1.891, 0.54, 11.01], [9.048, 6.32, 11.609], [8.565, 2.131, 11.012], [5.018, 3.551, 16.252], [9.676, 4.816, 11.376], [1.323, 4.971, 5.938], [8.034, 4.657, 5.661], [4.728, 7.453, 6.085], [4.507, 6.543, 8.538], [7.152, 0.854, 8.785], [3.943, 8.838, 6.38], [2.686, 7.803, 10.146], [4.949, 4.838, 6.386], [10.109, 4.744, 9.787], [9.481, 3.463, 7.485], [6.614, 1.457, 5.588], [8.233, 0.871, 7.566], [0.058, 4.29, 5.199], [7.03, 10.045, 9.749], [5.589, 7.03, 14.313], [3.983, 7.897, 9.189], [1.112, 4.947, 7.566], [1.286, 8.006, 5.919], [10.039, 1.66, 10.54], [3.744, 2.157, 10.173], [4.82, 10.1, 5.954], [6.773, 6.34, 7.352], [8.551, 3.65, 11.543], [10.028, 7.733, 9.7], [9.26, 3.594, 5.868], [5.319, 1.043, 6.444], [2.716, 3.012, 9.28], [7.976, 8.276, 14.113], [3.468, 0.948, 11.202], [9.29, 6.03, 7.549], [9.034, 8.709, 5.84], [0.013, 8.662, 5.191], [8.076, 6.075, 6.468], [2.578, 8.879, 5.53], [1.52, 6.485, 5.441], [8.101, 0.973, 5.943], [6.244, 9.416, 12.22], [2.359, 7.543, 11.699], [9.855, 7.676, 11.292], [2.895, 7.481, 15.575], [3.565, 8.89, 7.96], [4.25, 2.17, 6.048], [4.421, 10.32, 10.573], [4.572, 4.221, 11.855], [6.851, 5.585, 23.942], [10.211, 1.635, 18.551], [4.139, 5.822, 24.042], [9.351, 8.464, 18.159], [8.057, 5.418, 14.726], [3.265, 9.69, 21.915], [7.292, 5.799, 18.76], [4.256, 1.92, 24.081], [8.163, 0.471, 24.084], [7.813, 0.288, 14.676], [6.935, 1.878, 18.894], [1.046, 1.22, 17.033], [5.483, 10.41, 20.149], [6.92, 7.513, 23.255], [1.357, 3.778, 22.472], [5.217, 7.535, 24.474], [10.437, 3.703, 24.061], [1.591, 3.197, 17.938], [8.584, 7.419, 16.639], [7.896, 3.425, 14.919], [1.63, 2.233, 15.44], [0.866, 3.681, 14.277], [8.336, 1.449, 21.656], [3.15, 1.567, 20.555], [9.513, 9.293, 23.877], [2.318, 4.201, 20.733], [3.594, 5.834, 20.299], [10.026, 4.738, 18.895], [9.894, 0.866, 20.243], [7.98, 8.271, 24.648], [8.266, 6.395, 22.11], [9.129, 5.322, 23.635], [5.646, 2.169, 22.648], [3.355, 10.187, 20.009], [2.67, 2.329, 22.999], [4.849, 5.609, 22.227], [8.551, 10.049, 19.522], [2.285, 5.235, 23.478], [2.934, 0.212, 24.241], [8.438, 9.226, 22.166], [6.341, 4.091, 22.493], [5.106, 6.805, 19.284], [2.32, 7.044, 21.056], [6.524, 2.913, 13.717], [10.212, 6.982, 24.121], [4.128, 9.149, 23.711], [1.958, 8.379, 17.194], [4.588, 3.042, 13.414], [4.586, 3.87, 24.556], [5.447, 0.23, 24.201], [7.974, 3.509, 23.54], [4.796, 1.979, 15.667], [9.479, 7.408, 19.789], [8.963, 5.667, 20.335], [4.836, 4.001, 20.101], [9.34, 2.014, 23.418], [2.683, 5.504, 18.499], [0.161, 0.565, 24.028], [0.563, 7.022, 17.649], [6.4, 3.794, 18.882], [6.783, 0.329, 22.575], [3.117, 2.988, 19.24], [8.137, 1.992, 16.395], [2.832, 7.563, 23.937], [1.642, 0.433, 22.508], [3.235, 8.498, 12.688], [1.249, 7.04, 22.73], [5.754, 8.984, 22.308], [0.294, 2.068, 21.843], [10.43, 5.276, 21.917], [0.791, 9.009, 22.844], [0.47, 9.614, 17.803], [3.193, 8.772, 18.593], [4.09, 0.402, 16.41], [2.346, 10.139, 16.108], [2.798, 6.079, 12.166], [4.694, 9.695, 14.989], [10.052, 0.466, 15.763], [6.798, 10.509, 18.838], [1.133, 10.419, 20.523], [0.96, 5.065, 17.737], [6.56, 3.957, 16.633], [7.36, 6.988, 15.305], [8.094, 10.104, 17.082], [7.39, 4.173, 20.726], [3.09, 1.073, 18.014], [5.463, 10.266, 17.462], [0.803, 7.757, 11.997], [8.567, 0.593, 15.994], [4.324, 4.33, 15.067], [4.089, 8.082, 14.326], [6.324, 6.994, 18.392], [7.032, 8.305, 18.726], [3.964, 1.276, 12.69], [7.895, 9.854, 12.962], [8.115, 1.049, 12.137], [5.984, 6.912, 16.901], [4.544, 3.438, 17.791], [9.605, 2.89, 14.222], [0.684, 4.869, 15.898]]}, "run_times": ["melt and quench of 2 cells with the learned potential PET-MAD, 64 runs (172 atoms): 3,131 to 8,071 s each on 4 vCPUs (AMD EPYC).", "r²SCAN relaxation, 128 runs (172 atoms): 114 to 1,486 s each on 16 vCPUs (AMD EPYC, Intel Xeon).", "HSE06 single point, 4 runs (172 atoms): 612 to 1,026 s each on 16 vCPUs (AMD EPYC, Intel Xeon)."]}